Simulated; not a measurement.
{"material": "amorphous SiO₂/largely crystalline HfO₂ with an oxide layer of 50% Mg and 50% Sr, at 10.9×10¹⁴ cations/cm²", "family": "thinner and thicker dipole layers between amorphous silica and largely crystalline hafnia", "design": {"dopant": "Mg", "codopant": "Sr", "share": 50, "cations": 12}, "added_cations_1e14_per_cm2": {"Mg": 5.44, "Sr": 5.44}, "method": "Learned potentials made this structure. NEP89 quenched the two films, and PET-MAD relaxed them, and then, with every mass set to 25 u, melted the middle of the stack at 5000 K, held it at 3200 K for 4.5 ps, cooled it to 1400 K in 9 ps and then to 100 K, and relaxed it. r²SCAN at 500 eV (PAW, Γ point, dipole correction) then relaxed it for up to 12 steps, towards 0.12 eV/Å. Atoms tagged 0 stayed where the potentials put them, and those tagged 2 moved as one body. The undoped stacks' and crystalline oxides' values were calculated beforehand in the DFT code, with the same PAW files. A threshold shift is the vacuum step of a blank, which is the same stack with a layer of HfO₂, less this stack's. The blank's layer has as many cations as this one. What HSE06 adds to the blank is taken from a blank with eight. No cell was tested for whether bonds still join the silica to the hafnia.", "check_against_measurements": "At this dose the method failed its check. With La, Al and Y, mean shifts from the blank were 0.37 V off, where predicting no shift gives 0.29, though the three came out in the measured order. From the stack with no layer, which wasn't the check's zero, they were 0.20 V off. The measured values were interpolated or scaled from other doses, and the other elements and quantities are unchecked at this one. Measured with Mg alone, in other stacks: −0.2 V (Ritzenthaler et al., ICICDT 2015) and −0.5 V (Sato et al., VLSI Symposium 2008), both at unknown doses. Measured with Sr alone, in other stacks: the most negative of five caps of unknown dose (Kirsch et al., Applied Physics Letters, 2008), whose shifts were 0.25 to 0.6 V in size (Sivasubramani et al., VLSI Symposium 2007).", "limits": "There is no silicon channel, gate metal or fixed charge, and the layer was put at the interface by hand. The potentials have no explicit long-range electrostatics. PET-MAD's energies favour large dipoles more than r²SCAN's do, so it probably exaggerates differences between layers. The slab's free faces can set its gap. The melt's height is fixed by an assumed volume for each oxide, which the added thickness mostly repeats.", "note": "This is one small glass. Its step scatters from glass to glass by 0.6 to 1.2 V, depending on the layer, so only the mean of many is a prediction. A state's shares are as the DFT code divides it among the atoms, and another division would give other shares.", "zero_of_the_shifts": "The blank only adds HfO₂ to HfO₂, which should shift nothing, yet its vacuum step lies 0.41 ± 0.05 V from that of the stack with no layer, for an unknown cause. So the zero of these shifts is unsure by about that much, and those from the blank were mostly more negative than the measured ones.", "threshold_shift_of_all_cells_V": {"mean": -1.234, "standard_error": 0.091, "cells": 128, "mean_from_the_stack_with_no_layer": -0.824}, "r2SCAN": {"vacuum_step_hafnia_less_silica_eV": 0.045, "slab_gap_eV": 3.863, "highest_filled_state_shares": {"O": 0.96, "Si": 0.0, "Hf": 0.04, "Mg": 0.0, "Sr": 0.0}, "lowest_empty_state_shares": {"O": 0.66, "Si": 0.17, "Hf": 0.05, "Mg": 0.1, "Sr": 0.03}, "threshold_shift_V": -1.801, "largest_force_left_eV_per_angstrom": 0.091, "dopants": {"Mg": {"effective_coordination_number": 3.8, "oxygen_bond_angstrom": 1.977, "share_of_its_oxygens_on_Si": 0.5, "share_of_its_oxygens_on_Hf": 0.45}, "Sr": {"effective_coordination_number": 5.63, "oxygen_bond_angstrom": 2.57, "share_of_its_oxygens_on_Si": 0.3, "share_of_its_oxygens_on_Hf": 0.74}}, "Si_O_Si_bridges": 41, "oxygens_on_one_Si": 14, "O_O_bonds": 0}, "structure_from_the_learned_potentials": {"cell_angstrom": [10.5, 10.5, 29.0], "elements": "O O O O O O O O O Si O O Si Si O Si Si Si O O O O O O O Si O O O O O Si O O O O O O O O O O Si Si Si O Si O O O Si O O O Si Si O O Si Si Si O Si O Si Si O O Si O Si Si O Hf O O Hf Hf Hf O O Hf Hf O O O O Hf O O O O Hf Hf Hf Hf Hf O O O O Hf Hf O O O Hf O Hf O O O Hf Hf O O Hf O O Hf O Hf O O O Hf Hf O O O O O O Hf O O O O O O O O O O O O O O O Mg Sr O Mg Mg O Mg Sr O Sr Sr Sr O O O O Mg Mg Sr", "tags": "011011101101010001010010001001110010000111001101111111010001000001001111211122121221111211221111112221122222122211212222221212211111221222121111111111111111111111111111", "positions_angstrom": [[2.528, 2.356, 7.543], [2.583, 8.297, 10.88], [9.211, 0.276, 10.638], [9.384, 2.866, 5.27], [4.696, 5.665, 11.639], [9.755, 5.932, 12.1], [2.942, 1.649, 15.104], [5.701, 1.542, 7.928], [5.245, 1.169, 10.431], [1.595, 7.802, 9.722], [9.777, 0.232, 5.54], [1.112, 6.325, 10.228], [1.121, 2.605, 8.317], [2.909, 1.128, 13.543], [4.651, 5.591, 5.0], [5.046, 5.304, 8.155], [5.757, 1.38, 6.315], [9.43, 9.519, 9.62], [10.267, 6.33, 7.356], [8.734, 1.221, 15.063], [6.161, 8.542, 7.658], [0.676, 4.146, 8.16], [7.09, 1.187, 12.392], [8.3, 8.687, 5.988], [2.06, 7.514, 8.141], [2.782, 2.344, 5.924], [3.244, 3.64, 10.608], [6.246, 7.569, 5.215], [6.214, 5.723, 7.123], [8.257, 8.481, 10.06], [0.361, 8.838, 9.886], [10.494, 5.353, 10.81], [2.756, 3.814, 5.236], [6.211, 10.37, 5.841], [9.459, 2.135, 12.63], [10.495, 1.789, 7.476], [9.468, 9.701, 7.994], [2.093, 6.323, 5.831], [4.251, 1.66, 5.702], [3.968, 9.403, 8.689], [1.392, 2.05, 9.819], [5.69, 8.385, 10.446], [6.706, 8.83, 6.161], [8.045, 3.649, 5.857], [7.154, 8.231, 11.225], [0.74, 4.033, 11.353], [3.29, 5.213, 5.819], [9.646, 6.826, 16.145], [2.154, 2.11, 12.466], [4.666, 6.725, 8.882], [4.698, 4.279, 10.959], [5.418, 4.255, 9.369], [5.564, 3.227, 11.816], [7.245, 6.642, 11.664], [1.117, 7.121, 6.87], [5.55, 1.607, 11.93], [1.428, 1.684, 5.276], [7.371, 4.934, 5.028], [9.78, 4.975, 8.122], [1.883, 2.938, 11.121], [6.162, 5.963, 5.517], [6.855, 2.518, 5.88], [9.676, 9.382, 6.424], [8.59, 4.231, 7.296], [10.389, 1.69, 5.844], [5.092, 8.313, 8.851], [3.717, 4.89, 7.349], [0.492, 8.458, 6.178], [9.532, 7.622, 14.756], [9.353, 5.171, 9.657], [8.549, 1.581, 11.43], [8.26, 5.896, 12.696], [3.572, 9.067, 24.0], [4.725, 2.791, 15.702], [0.353, 3.011, 17.272], [6.773, 2.357, 18.555], [1.823, 2.666, 23.569], [1.824, 7.915, 23.567], [3.866, 5.418, 17.688], [7.075, 6.626, 23.936], [6.078, 9.037, 15.193], [3.572, 5.251, 22.469], [5.323, 7.914, 23.568], [2.978, 3.875, 16.694], [8.605, 5.445, 18.14], [2.016, 2.073, 19.316], [5.603, 6.042, 18.514], [0.077, 0.001, 22.469], [7.658, 7.983, 19.5], [8.258, 3.62, 16.343], [0.071, 3.816, 23.993], [5.322, 9.381, 22.18], [2.142, 2.158, 17.364], [5.423, 0.841, 19.142], [6.884, 4.382, 18.374], [8.766, 9.717, 19.644], [8.877, 3.162, 14.343], [1.73, 0.104, 17.469], [0.074, 6.627, 23.936], [3.575, 1.376, 23.942], [1.824, 4.13, 22.178], [7.23, 10.291, 14.283], [1.927, 10.394, 19.488], [8.826, 9.385, 22.176], [1.826, 1.404, 21.988], [8.827, 6.656, 21.982], [8.823, 2.664, 23.562], [0.074, 9.068, 23.994], [10.063, 4.804, 16.808], [7.07, 3.815, 23.989], [5.32, 1.402, 21.982], [7.074, 1.375, 23.933], [8.797, 6.39, 19.925], [1.434, 6.764, 19.492], [5.323, 6.653, 21.984], [8.582, 10.359, 17.831], [5.322, 2.665, 23.563], [8.823, 4.133, 22.174], [8.829, 1.405, 21.98], [0.073, 5.25, 22.467], [1.826, 6.652, 21.984], [7.074, 10.499, 22.467], [0.095, 10.433, 20.299], [3.573, 3.818, 23.995], [4.21, 1.6, 17.603], [7.072, 5.25, 22.467], [3.573, 10.5, 22.473], [0.135, 5.241, 20.333], [5.534, 9.696, 18.133], [7.252, 5.085, 20.318], [2.998, 5.309, 19.73], [3.794, 0.085, 20.271], [1.826, 9.379, 22.176], [8.825, 7.917, 23.564], [7.035, 0.012, 20.33], [3.573, 6.625, 23.939], [0.074, 1.376, 23.939], [5.321, 4.132, 22.173], [5.476, 4.232, 16.912], [7.074, 9.066, 23.993], [2.534, 8.413, 19.23], [1.205, 5.821, 17.748], [10.205, 7.858, 19.544], [3.771, 6.791, 16.343], [4.369, 4.119, 14.35], [7.188, 9.128, 12.539], [3.477, 7.389, 13.395], [8.297, 6.863, 13.986], [0.458, 7.874, 14.056], [1.954, 8.476, 12.89], [2.243, 5.584, 14.647], [2.128, 10.241, 13.657], [4.135, 7.437, 11.546], [6.484, 2.493, 9.377], [8.082, 2.571, 10.299], [7.815, 1.619, 16.876], [5.439, 6.246, 14.192], [7.748, 4.484, 13.261], [0.24, 10.439, 15.441], [7.412, 8.181, 17.044], [3.969, 9.442, 16.277], [10.405, 4.315, 14.835], [4.486, 1.024, 13.023], [6.203, 1.404, 15.363], [8.818, 9.091, 15.037], [4.195, 0.728, 8.906], [1.653, 3.776, 20.155], [5.126, 8.04, 19.94]]}, "structure_after_r2SCAN": {"cell_angstrom": [10.5, 10.5, 29.0], "elements": "O O O O O O O O O Si O O Si Si O Si Si Si O O O O O O O Si O O O O O Si O O O O O O O O O O Si Si Si O Si O O O Si O O O Si Si O O Si Si Si O Si O Si Si O O Si O Si Si O Hf O O Hf Hf Hf O O Hf Hf O O O O Hf O O O O Hf Hf Hf Hf Hf O O O O Hf Hf O O O Hf O Hf O O O Hf Hf O O Hf O O Hf O Hf O O O Hf Hf O O O O O O Hf O O O O O O O O O O O O O O O Mg Sr O Mg Mg O Mg Sr O Sr Sr Sr O O O O Mg Mg Sr", "tags": "011011101101010001010010001001110010000111001101111111010001000001001111211122121221111211221111112221122222122211212222221212211111221222121111111111111111111111111111", "positions_angstrom": [[2.528, 2.356, 7.543], [2.651, 8.318, 10.856], [9.282, 0.212, 10.605], [9.384, 2.866, 5.27], [4.647, 5.605, 11.573], [9.845, 6.019, 12.022], [3.184, 1.804, 15.009], [5.701, 1.542, 7.928], [5.375, 1.07, 10.406], [1.653, 7.794, 9.723], [9.777, 0.232, 5.54], [1.248, 6.292, 10.202], [1.121, 2.605, 8.317], [3.072, 1.144, 13.529], [4.651, 5.591, 5.0], [5.046, 5.304, 8.155], [5.757, 1.38, 6.315], [9.469, 9.462, 9.602], [10.267, 6.33, 7.356], [9.06, 1.259, 14.893], [6.161, 8.542, 7.658], [0.676, 4.146, 8.16], [7.255, 1.211, 12.293], [8.3, 8.687, 5.988], [2.06, 7.514, 8.141], [2.782, 2.344, 5.924], [3.33, 3.48, 10.561], [6.246, 7.569, 5.215], [6.214, 5.723, 7.123], [8.298, 8.406, 9.979], [0.392, 8.781, 9.866], [10.602, 5.361, 10.788], [2.756, 3.814, 5.236], [6.211, 10.37, 5.841], [9.634, 2.183, 12.418], [10.495, 1.789, 7.476], [9.468, 9.701, 7.994], [2.093, 6.323, 5.831], [4.251, 1.66, 5.702], [3.968, 9.397, 8.674], [1.36, 2.045, 9.819], [5.732, 8.363, 10.406], [6.706, 8.83, 6.161], [8.045, 3.649, 5.857], [7.209, 8.204, 11.156], [0.876, 4.072, 11.374], [3.29, 5.213, 5.819], [9.893, 6.877, 15.975], [2.227, 2.032, 12.435], [4.659, 6.725, 8.874], [4.74, 4.218, 10.909], [5.448, 4.24, 9.324], [5.722, 3.196, 11.663], [7.27, 6.622, 11.641], [1.117, 7.121, 6.87], [5.698, 1.582, 11.871], [1.428, 1.684, 5.276], [7.371, 4.934, 5.028], [9.78, 4.975, 8.122], [1.925, 2.89, 11.116], [6.162, 5.963, 5.517], [6.855, 2.518, 5.88], [9.676, 9.382, 6.424], [8.59, 4.231, 7.296], [10.389, 1.69, 5.844], [5.094, 8.311, 8.841], [3.717, 4.89, 7.349], [0.492, 8.458, 6.178], [9.7, 7.635, 14.577], [9.42, 5.169, 9.671], [8.674, 1.579, 11.298], [8.362, 5.895, 12.622], [3.996, 9.133, 23.734], [5.064, 2.849, 15.522], [0.703, 3.059, 17.054], [7.172, 2.408, 18.339], [2.247, 2.733, 23.304], [2.247, 7.982, 23.302], [4.318, 5.487, 17.489], [7.498, 6.692, 23.671], [6.273, 9.104, 15.03], [3.996, 5.318, 22.204], [5.747, 7.981, 23.303], [3.354, 3.965, 16.552], [9.049, 5.444, 17.952], [2.402, 2.147, 19.105], [6.096, 6.189, 18.171], [0.5, 0.068, 22.203], [8.067, 8.042, 19.255], [8.595, 3.675, 16.168], [0.494, 3.883, 23.728], [5.745, 9.448, 21.915], [2.502, 2.236, 17.146], [5.816, 0.898, 18.904], [7.318, 4.419, 18.126], [9.184, 9.763, 19.387], [9.168, 3.184, 14.183], [2.126, 0.172, 17.301], [0.498, 6.694, 23.67], [3.998, 1.443, 23.677], [2.247, 4.197, 21.912], [7.458, 10.329, 14.146], [2.333, 10.5, 19.302], [9.249, 9.452, 21.911], [2.249, 1.47, 21.722], [9.25, 6.723, 21.716], [9.247, 2.731, 23.297], [0.498, 9.135, 23.728], [10.434, 4.865, 16.587], [7.494, 3.882, 23.724], [5.743, 1.469, 21.716], [7.498, 1.442, 23.668], [9.209, 6.454, 19.68], [1.835, 6.86, 19.203], [5.747, 6.72, 21.719], [9.044, 10.4, 17.557], [5.745, 2.732, 23.298], [9.246, 4.2, 21.909], [9.252, 1.472, 21.715], [0.496, 5.317, 22.202], [2.249, 6.719, 21.719], [7.497, 10.565, 22.202], [0.489, 10.497, 20.051], [3.997, 3.884, 23.73], [4.595, 1.706, 17.407], [7.496, 5.317, 22.202], [3.997, 10.566, 22.208], [0.562, 5.325, 20.071], [5.9, 9.76, 17.892], [7.64, 5.158, 20.056], [3.424, 5.404, 19.463], [4.215, 0.144, 20.036], [2.25, 9.446, 21.91], [9.248, 7.984, 23.299], [7.453, 0.066, 20.054], [3.996, 6.692, 23.674], [0.497, 1.442, 23.674], [5.744, 4.198, 21.908], [5.867, 4.274, 16.704], [7.497, 9.133, 23.728], [2.938, 8.498, 18.928], [1.557, 5.921, 17.464], [10.613, 7.93, 19.294], [4.134, 6.833, 16.136], [4.66, 4.179, 14.179], [7.301, 9.147, 12.421], [3.662, 7.47, 13.333], [8.396, 6.851, 13.925], [0.587, 7.868, 13.823], [2.124, 8.545, 12.86], [2.558, 5.542, 14.476], [2.353, 10.242, 13.765], [4.205, 7.41, 11.479], [6.531, 2.484, 9.357], [8.208, 2.511, 10.118], [8.185, 1.679, 16.699], [5.666, 6.387, 14.117], [7.935, 4.448, 13.142], [0.369, 10.375, 15.609], [7.599, 8.151, 16.859], [4.157, 9.382, 16.136], [10.705, 4.356, 14.607], [4.637, 1.05, 12.978], [6.538, 1.485, 15.159], [8.992, 9.1, 14.862], [4.24, 0.711, 8.937], [2.06, 3.874, 19.894], [5.53, 8.117, 19.717]]}, "run_times": ["melt and quench of 2 cells with the learned potential PET-MAD, 64 runs (168 atoms): 3,238 to 5,884 s each on 4 vCPUs (AMD EPYC, Intel Xeon).", "r²SCAN relaxation, 128 runs (168 atoms): 125 to 979 s each on 16 vCPUs (AMD EPYC, Intel Xeon).", "HSE06 single point, 4 runs (168 atoms): 448 to 914 s each on 16 vCPUs (AMD EPYC, Intel Xeon)."]}